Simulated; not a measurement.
{"material": "amorphous Ge₁₈Ga₅Te₇₇", "nominal_atomic_percent": {"Ga": 5.0, "Ge": 18.0, "Te": 77.0}, "how_its_cells_were_made": "A learned potential (a NEP) cooled 6 melts of about 100 atoms (starting temperature 1200 K) at 0.7 K/ps, under 0.3 GPa, and another, PET-MAD, annealed them. VASP, in r²SCAN+rVV10 without spin, then relaxed each glass's atoms and volume at 0 K. The melts were cooled under a load, which was chosen to bring six trial glasses near their measured densities. So fast a quench leaves more disorder than a real glass has, and the composition may really crystallise or unmix.", "cell": "Number 2 of 6. One cell's values scatter about the glass's.", "atoms_in_the_cell": {"Ga": 6, "Ge": 18, "Te": 78}, "structure": {"method": "A learned potential's quench, last relaxed in r²SCAN+rVV10 by our DFT code.", "cubic_cell_side_angstrom": 15.285, "positions_angstrom": {"Ga": [[5.04, 14.87, 2.48], [1.48, 9.42, 1.78], [9.4, 8.05, 7.8], [2.14, 1.04, 4.81], [7.97, 1.81, 3.17], [0.42, 4.91, 11.85]], "Ge": [[0.52, 8.58, 5.72], [10.67, 10.78, 13.17], [13.26, 11.37, 0.45], [0.86, 7.39, 8.94], [11.48, 0.74, 1.64], [2.7, 11.9, 4.47], [14.09, 2.28, 14.36], [9.6, 7.67, 11.43], [14.22, 14.38, 8.27], [8.37, 5.76, 3.41], [2.63, 9.08, 9.82], [8.64, 4.94, 0.1], [3.06, 14.39, 12.6], [4.03, 7.51, 15.12], [9.23, 10.88, 5.28], [4.94, 10.8, 1.55], [6.31, 14.27, 14.61], [12.52, 6.5, 9.74]], "Te": [[3.36, 1.62, 11.9], [4.65, 7.73, 10.96], [10.21, 3.21, 14.28], [11.73, 10.32, 5.77], [9.74, 12.26, 15.09], [14.49, 13.32, 1.74], [5.4, 6.38, 8.47], [7.22, 5.93, 13.44], [2.95, 5.07, 5.18], [13.58, 5.51, 7.53], [5.55, 1.25, 10.27], [2.18, 12.5, 6.95], [14.49, 7.25, 11.3], [8.56, 0.88, 8.45], [5.44, 11.81, 10.22], [5.0, 10.67, 4.19], [14.89, 6.66, 4.12], [12.3, 14.06, 3.2], [15.26, 3.5, 8.51], [9.43, 11.41, 10.99], [12.4, 0.29, 14.53], [7.17, 9.57, 11.09], [8.94, 13.48, 5.15], [7.86, 10.13, 7.35], [2.48, 13.19, 10.23], [8.11, 6.03, 8.92], [2.99, 1.72, 7.18], [7.98, 2.18, 12.85], [10.97, 10.65, 1.67], [6.69, 7.35, 4.58], [4.83, 12.58, 13.33], [13.16, 11.71, 13.02], [14.71, 9.51, 7.85], [9.25, 4.61, 5.62], [0.84, 14.28, 13.9], [2.14, 4.64, 9.88], [12.05, 14.14, 11.35], [14.57, 8.98, 0.31], [2.53, 14.25, 3.16], [5.66, 4.83, 5.65], [1.63, 10.76, 11.63], [2.62, 11.43, 0.61], [4.64, 5.15, 14.13], [1.96, 8.06, 13.49], [10.83, 5.22, 11.19], [0.72, 3.58, 2.38], [11.07, 7.63, 5.77], [9.99, 2.07, 4.84], [2.88, 7.28, 2.15], [2.85, 7.66, 6.5], [9.67, 6.92, 1.47], [1.32, 5.41, 14.28], [13.07, 7.87, 2.52], [8.23, 9.71, 3.19], [0.54, 0.02, 10.08], [12.74, 1.17, 7.58], [12.49, 12.62, 9.13], [1.07, 1.45, 0.15], [11.84, 3.18, 2.57], [8.25, 14.75, 12.9], [5.05, 1.02, 0.28], [13.1, 4.36, 0.26], [6.64, 12.87, 1.65], [10.98, 8.27, 13.68], [5.92, 0.96, 4.5], [15.09, 13.92, 5.89], [0.43, 10.55, 3.94], [14.13, 2.79, 11.8], [14.98, 1.72, 4.27], [3.37, 2.74, 3.11], [4.48, 14.94, 8.22], [11.01, 1.33, 9.75], [6.97, 4.02, 2.0], [8.95, 0.2, 1.44], [4.22, 10.44, 8.1], [8.41, 13.46, 7.91], [6.17, 8.99, 0.09], [11.28, 8.83, 9.59]]}}, "density": {"method": "The volume that VASP's r²SCAN+rVV10 gave after the learned potential's quench.", "known_error": "It was about 4% under the measured density in 32 chalcogenide glasses and films.", "g_per_cm3": 5.43}, "thermal_conductivity": {"method": "Calculated by the harmonic theory of Allen and Feldman, in r²SCAN+rVV10 without spin, by our plane-wave PAW DFT code. That relaxed the cell's atoms again at its volume, to 0.003 eV/Å, and found its force constants by perturbation theory, at 420 eV and Γ. They were interpolated to 4×4×4 wavevectors, with the long-ranged forces of the Born charges. A mode's diffusivity sums its couplings to the others by the heat flux, and we gave that sum's delta function a Gaussian's standard deviation of 0.27 meV, which is four spacings of the lower half of the modes. The modes have Bose–Einstein statistics, and the structure is frozen at every temperature. Anharmonicity, the long free paths of sound waves, any electrons' heat and a film's interfaces are left out.", "known_error": "It usually reads low, and it failed its check on changes. For about 35 chalcogenide glasses and films at room temperature, it gave a median of about 0.75 of the measured value, and 0.6 to 1.15 for eight in ten. Most bulk selenides read about 0.7, as did Ge₂Sb₂Te₅, the best-measured film, while one laboratory's films and two Te-rich glasses mostly read high. It followed the changes among bulk Ge–Ga–Se glasses, but among like tellurides it did worse than assuming none. Other temperatures are unchecked, and many such glasses soften or crystallise below 600 K.", "at_300_k_w_per_m_k": 0.129, "along_x_y_and_z_at_300_k_w_per_m_k": [0.137, 0.118, 0.133], "by_temperature_w_per_m_k": {"100 K": 0.122, "150 K": 0.126, "200 K": 0.128, "250 K": 0.129, "300 K": 0.129, "400 K": 0.13, "500 K": 0.13, "600 K": 0.13}}, "dielectric_response": {"method": "Perturbation theory in r²SCAN+rVV10 by our DFT code, on one shifted k-point, with the ions' part from the harmonic modes at Γ. One soft mode can dominate that part in a cell.", "known_error": "These weren't checked against measurements, and defect levels in a quenched cell's gap can inflate them. In 99 chalcogenide cells the electronic constant was a median 6% above that of a method in VASP, and the static one 9%. In this cell, the program warned that the k-points may be too few for this response.", "electronic_dielectric_constant": 16.8, "static_dielectric_constant": 32.5, "mean_born_charges_e": {"Ga": 2.31, "Ge": 2.24, "Te": -0.69}}, "run_times": ["r²SCAN+rVV10 relaxation, perturbation theory with a field and Allen–Feldman sums in our DFT code (102 atoms): 4,808 s on 16 vCPUs (AMD EPYC)."]}